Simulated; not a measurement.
{"formula": "Bi3CoO6", "space_group": "Cmc2_1", "property": "Bader charges", "method": {"name": "r²SCAN+U (U = 2.3 eV on Co), with Bader's analysis of the density", "program": "our DFT code", "known_error": "In our tests on over 100 crystals, our DFT code's and VASP's mean charges of an element differed by 0.01 e in the median, and by about 0.3 e at most, in perchlorates, where our DFT code's match a calculation with all the electrons."}, "notes": ["Sites are numbered by element in the order of the structure's list, and are given only where an element's atoms differ by 0.05 e or more.", "A Bader charge is not an oxidation state: in a salt it's usually smaller, and in an alloy it also counts how the atoms share the space.", "Our own script averages the atoms' charges, and gives any maximum of the density on a bond between two like atoms of a non-metal or metalloid to those atoms.", "The values leave out spin–orbit coupling.", "The remaining notes are on the crystal's structure and ground state.", "In our tests on oxides, the gap in r²SCAN with a U missed measured ones by 0.5 eV on average, and was about as often too wide as too narrow.", "r²SCAN+U can choose the wrong magnetic order, or give one to a crystal that really has none."], "structure": {"cell": {"a": 9.57, "b": 11.808, "c": 5.444}, "sites": [["Bi", "4a", 0, 0.1018, 0], ["Bi", "8b", 0.1961, 0.3799, -0.0078], ["Co", "4a", 0, 0.3104, 0.5412], ["O", "4a", 0, 0.2722, 0.2207], ["O", "4a", 0, 0.4377, 0.7292], ["O", "8b", 0.1499, 0.0352, 0.2621], ["O", "8b", 0.1648, 0.248, 0.7051]], "relaxed_in": "r²SCAN+U (U = 2.3 eV on Co)", "starting_structure": "a calculated one from the Alexandria database"}, "values": {"mean_charges_e": {"Bi": 1.95, "Co": 1.56, "O": -1.24}, "charges_of_unlike_sites_e": {"O1": -1.23, "O2": -1.19, "O3": -1.26, "O4": -1.24}, "mean_basin_volumes_Å3": {"Bi": 18.7, "Co": 10.7, "O": 14.5}}, "ground_state": {"method": "r²SCAN+U", "program": "our DFT code", "energy_above_hull_meV_per_atom": 89, "magnetic_order": "antiferromagnetic"}, "run_times": {"this_property": ["Our DFT code, r²SCAN+U single point with Bader charges (40 atoms, 60 k-points, spin-polarised): 1.9 min on 16 vCPUs (AMD EPYC)."]}}